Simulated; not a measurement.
{"formula": "V6O11", "space_group": "P-1", "property": "surface energy and work function", "of": {"face": "(0 0 1)", "termination": "O, with O at 0.42 Å and 2 V at 0.54 Å beneath it as cut"}, "method": {"name": "r²SCAN on a slab", "program": "dft", "known_error": "In our r²SCAN tests on four faces of Fe and Ni, work functions were 0.25 to 1.0 eV too low, and Fe's mean surface energy matched measurement; other magnets' are untested."}, "notes": ["The slab was started in the crystal's magnetic order, and no other was tried at the face.", "The surface stress is rough: in our test on one face of a metal, it went from 0.8 to 1.9 N/m with the mesh and the thickness.", "The moments are sizes, for each element's outermost atoms, however deep those lie. Each is within a sphere whose radius is about 0.4 of its atom's shortest bond, so a change in that bond at the face changes the value by that alone.", "The cut breaks 16.6 V–O (1.91 to 2.00 Å) bonds per nm², for the two new faces together.", "The slab's atoms weren't shaken in DFT, so any distortion that orders the orbitals at the face may have been missed. In our tests with a U on six faces whose ions have a choice of orbitals, shaking lowered two surface energies, by 12 and 23%.", "The slab is bare and stoichiometric. A learned potential (PET-OMat) chose its cut and starting positions, from which r²SCAN relaxed it, with its middle held. A reconstruction may have been missed, and no other thickness was tried.", "The remaining notes are on the crystal's structure and ground state.", "Without a U, r²SCAN can turn an insulating oxide or halide with moments into a metal.", "r²SCAN can give a metal moments that are too large, or that the real one lacks, and can choose the wrong order."], "caution": "Some of these results are doubtful; see the notes after them.", "values": {"surface_energy_J_per_m2": 1.09, "work_function_eV": 4.76, "tensile_surface_stress_averaged_over_directions_N_per_m": -0.1, "outer_atoms_move_out_from_slab_middle_A": {"O": 0.14}, "moment_within_spheres_of_topmost_atoms_μB": {"V": {"least": 0.81, "greatest": 1.27}}, "their_moment_within_spheres_in_the_crystal_μB": {"V": 1.21}}, "structure": {"cell": {"a": 5.475, "b": 6.964, "c": 9.569, "alpha": 89.76, "beta": 79.42, "gamma": 71.17}, "sites": [["V", "2i", 0.1789, 0.2991, 0.0638], ["V", "2i", 0.1902, 0.7977, 0.061], ["V", "2i", 0.2484, 0.3557, 0.4106], ["V", "2i", 0.2137, 0.865, 0.4149], ["V", "2i", 0.312, 0.9315, 0.7553], ["V", "2i", 0.2987, 0.4249, 0.7487], ["O", "2i", 0.0092, 0.5965, 0.1086], ["O", "2i", 0.0458, 0.9228, 0.2444], ["O", "2i", 0.1044, 0.1461, 0.4701], ["O", "2i", 0.1223, 0.4814, 0.6091], ["O", "2i", 0.1887, 0.7013, 0.8551], ["O", "2i", 0.2134, 0.0405, 0.9672], ["O", "2i", 0.3341, 0.2428, 0.2135], ["O", "2i", 0.3658, 0.5802, 0.3473], ["O", "2i", 0.3989, 0.8029, 0.5742], ["O", "2i", 0.4453, 0.1371, 0.7032], ["O", "2i", 0.4837, 0.321, 0.9319]], "relaxed_in": "r²SCAN", "starting_structure": "a calculated one from the Materials Project", "slab": {"atoms": 68, "thickness_A": 18.8, "surface_cell": {"a": 5.47, "b": 6.96, "gamma": 71.2}}}, "ground_state": {"method": "r²SCAN", "program": "dft", "energy_above_hull_meV_per_atom": 0, "magnetic_order": "ferromagnetic"}, "notes_on_the_results": {"notes": ["In r²SCAN+U (U = 1 eV on V) the crystal has a gap of 0.39 eV. Here it's relaxed and cut without the U, which our slabs keep only for closed shells, or for magnets with a clear gap. The slab's d or f electrons may still have settled in other orbitals than the crystal's, which isn't checked directly.", "The remaining notes are on the crystal's structure and ground state.", "Learned potentials relaxed some other structures of this formula and put them higher, and DFT didn't calculate them, so one may still be lower."]}, "run_times": {"this_property": ["The learned potential PET-OMat, first guess at the structure, which DFT may not use (34 atoms): 13 s on 4 vCPUs (AMD EPYC).", "The learned potential PET-OMat, screening and relaxations of candidate slabs, 5 runs: from 8 s (at most 96 atoms) to 8.6 min (at most 165 atoms, 9 faces) on 16 vCPUs (AMD EPYC), summing to 15 min.", "r²SCAN relaxation in a fixed cell, 4 runs (spin-polarised, cell with vacuum): from 4.0 min (68 atoms, 42 k-points, 7 steps) to 14 min (136 atoms, 18 k-points, 11 steps) on 16 vCPUs (AMD EPYC), summing to 31 min.", "r²SCAN relaxation in a fixed cell (136 atoms, 18 k-points, spin-polarised, cell with vacuum, 8 steps): 7.2 min on 32 vCPUs (AMD EPYC).", "r²SCAN single point, 3 runs (spin-polarised): from 3.8 min (34 atoms, 736 k-points) to 7.8 min (136 atoms, 32 k-points, cell with vacuum) on 32 vCPUs (AMD EPYC), summing to 17 min.", "r²SCAN single point, 5 runs (spin-polarised): from 3.1 min (34 atoms, 560 k-points) to 6.8 min (102 atoms, 40 k-points, cell with vacuum) on 16 vCPUs (AMD EPYC), summing to 22 min.", "Together these used 31 vCPU-hours.", "These runs were for 5 cuts of its faces together."]}}